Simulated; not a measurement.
{"formula": "Rb2PbCd2Te4", "space_group": "C2/m", "property": "refractive index and optical absorption", "method": {"name": "r²SCAN+rVV10 by independent particles, moved to HSE06's gap, without excitons, local fields, phonons or spin–orbit coupling", "program": "dft", "known_error": "In our tests on 54 crystals with direct gaps over 1.2 eV, it missed the refractive index measured below the gap by 3% on average, while Abbe numbers were about a quarter too high, and absorption near the edge was often only half the measured."}, "notes": ["If p, d or f levels of Pb and Te form a band edge, spin–orbit coupling mixes them, which can brighten a weak or forbidden transition, though not one that parity forbids, and can shrink the spread between polarisations.", "The onsets share the error of HSE06's gap. In our tests on 56 compounds of Tl, Pb or Bi, HSE06 without spin–orbit coupling missed the measured gap by 0.5 eV on average, and was usually too wide.", "Coordinates of k are in the reciprocal axes of the conventional cell.", "The remaining notes are on the crystal's structure and ground state.", "Without spin–orbit coupling, the gap in r²SCAN+rVV10 of a compound of Pb, Bi or Po can be far wider than the real one, as it is in PbTe and Bi₂Te₃.", "With spin–orbit coupling a gap in r²SCAN+rVV10 is usually too narrow, so it needn't be nearer the real one than the gap without."], "caution": "Some of these results are doubtful; see the notes after them.", "values": {"refractive_index_at_long_wavelengths": 2.68, "electronic_permittivity": 7.18, "refractive_index_at_589_nm": 3.05, "refractive_index_at_589_nm_by_polarisation": {"at 7° from c": 2.98, "nearly perpendicular to the bc plane": 3.08, "along b": 3.09}, "birefringence_at_long_wavelengths": 0.071, "birefringence_at_589_nm": 0.108, "abbe_number": null, "onset_of_direct_absorption_at_1_per_μm_eV": 2.39, "onset_above_band_gap_eV": 0.55, "onset_of_direct_absorption_at_10_per_μm_eV": 2.92, "direct_absorption_at_589_nm_per_μm": 0.051, "efficiency_of_an_ideal_solar_cell_0.5_μm_thick_by_direct_absorption_percent": 11.7}, "structure": {"cell": {"a": 17.214, "b": 4.634, "c": 8.694, "beta": 109.51}, "sites": [["Rb", "4i", 0.1265, 0, 0.5526], ["Pb", "2a", 0, 0, 0], ["Cd", "4i", 0.3298, 0, 0.0208], ["Te", "4i", 0.2053, 0, 0.1896], ["Te", "4i", 0.4852, 0, 0.2523]], "relaxed_in": "r²SCAN+rVV10", "starting_structure": "a calculated one from the Alexandria database"}, "ground_state": {"method": "r²SCAN+rVV10", "program": "dft", "energy_above_hull_meV_per_atom": 0, "magnetic_order": "none"}, "notes_on_the_results": {"notes": ["Every transition is moved up by 0.35 eV, which makes the least direct gap 2.07 eV, as in HSE06. The band gap in HSE06 is 1.84 eV, and without phonons nothing is absorbed between the two.", "The transition across r²SCAN+rVV10's least direct gap, at a point near k = (0, 0.12, 0.5), is weak: its Kane energy 2|p|²/m is 0.02 eV, as a mean over polarisations. The first transition at that point whose mean Kane energy is 1 eV or more lies 1.22 eV higher.", "Direct absorption that is under 1 per μm, but can still matter in a thick piece, begins at the least direct gap of 2.07 eV.", "Some polarisation reaches 1 per μm at 2.37 eV, and at 2.47 eV all of them do, a spread of 0.10 eV. The first polarisation lies at 27° from a and the last along b, 90° apart.", "Up to 9 eV, the mean ε₂, smoothed by 0.1 eV, has a peak of 16 at 3.8 eV.", "Light of 589 nm lies above the direct gap, so the index there is the real part of a complex one, which we haven't tested and which can change fast with the wavelength. The mean index rises by 0.4567 from 656 to 486 nm, for an Abbe number of 4.5, which doesn't count, since the crystal absorbs at or near those wavelengths.", "Sunlight (AM1.5G) offers 18.5 mA/cm² above the band gap of 1.84 eV, of which a film 500 nm thick on a mirror, with no reflection at its front, absorbs 8.3 by direct transitions. With only the radiative loss of a perfect absorber with that gap, a film's efficiency would be 11.7%.", "Spin–orbit coupling, which is left out, narrows the least direct gap by 0.31 eV, and may move the onsets by as much. The absorption at 589 nm could then be much stronger. A solar cell's efficiency could be far from this one."]}, "run_times": {"this_property": ["HSE06 single point with band energies (9 atoms, 60 k-points, bands at 7 k-points): 37 s on 16 vCPUs (Intel Xeon).", "r²SCAN+rVV10 single point with independent-particle optics (9 atoms, 60 k-points, 30-point k-mesh for the optics, 124 bands, k·p interpolation between the k-points): 1.7 min on 4 vCPUs (Intel Xeon).", "r²SCAN+rVV10 single point with independent-particle optics (9 atoms, 60 k-points, 1 k-point for the optics, 19 empty bands): 67 s on 4 vCPUs (Intel Xeon).", "Together these used 21 vCPU-minutes."]}}